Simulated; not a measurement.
{"formula": "Mn2CrO4", "space_group": "C2/c", "property": "refractive index and optical absorption", "method": {"name": "r²SCAN+U by independent particles, moved to HSE06's gap, without excitons, local fields, phonons or spin–orbit coupling", "program": "dft", "known_error": "We have no test on magnets, and in our tests on 54 other crystals with direct gaps over 1.2 eV, it missed the refractive index measured below the gap by 3% on average."}, "notes": ["The onsets share the error of HSE06's gap. In our tests on 44 magnetic insulators of 3d metals, HSE06 missed the measured gap, mostly an edge of absorption, by 0.7 eV on average, and was usually too wide.", "Coordinates of k are in the reciprocal axes of the conventional cell.", "The remaining notes are on the crystal's structure and ground state.", "In our tests on oxides, the gap in r²SCAN with a U missed measured ones by 0.5 eV on average, and was about as often too wide as too narrow.", "r²SCAN+U can choose the wrong magnetic order, or give one to a crystal that really has none."], "caution": "Some of these results are doubtful; see the notes after them.", "values": {"refractive_index_at_long_wavelengths": 2.15, "electronic_permittivity": 4.62, "refractive_index_at_589_nm": 2.25, "refractive_index_at_589_nm_by_polarisation": {"perpendicular to the ab plane": 2.14, "along b": 2.27, "along a": 2.32}, "birefringence_at_long_wavelengths": 0.162, "birefringence_at_589_nm": 0.182, "abbe_number": null, "onset_of_direct_absorption_at_1_per_μm_eV": 2.72, "onset_above_band_gap_eV": 0.09, "onset_of_direct_absorption_at_10_per_μm_eV": 3.52, "direct_absorption_at_589_nm_per_μm": 0, "efficiency_of_an_ideal_solar_cell_0.5_μm_thick_by_direct_absorption_percent": 7.9}, "structure": {"cell": {"a": 8.242, "b": 8.425, "c": 5.975, "beta": 132.25}, "sites": [["Mn", "4c", 0.25, 0.25, 0], ["Mn", "4e", 0, 0.3809, 0.25], ["Cr", "4a", 0, 0, 0], ["O", "8f", 0.0181, 0.2354, -0.001], ["O", "8f", 0.2201, 0.0154, 0.954]], "relaxed_in": "r²SCAN+U (U = 1.7 eV on Mn and 1 eV on Cr)", "starting_structure": "a calculated one from the Materials Project"}, "ground_state": {"method": "r²SCAN+U", "program": "dft", "energy_above_hull_meV_per_atom": 7, "magnetic_order": "antiferromagnetic"}, "notes_on_the_results": {"notes": ["Every transition is moved up by 1.35 eV, which makes the least direct gap 2.69 eV, as in HSE06. The band gap in HSE06 is 2.62 eV, and without phonons nothing is absorbed between the two.", "The transition across r²SCAN+U's least direct gap, at the zone-boundary point k = (1, 0, −0.5), is weak: its Kane energy 2|p|²/m is 0.02 eV, as a mean over polarisations. No transition at that point up to 3.0 eV higher has a mean Kane energy of 1 eV.", "Some polarisation reaches 1 per μm at 2.69 eV, and at 2.81 eV all of them do, a spread of 0.11 eV. The first polarisation lies nearly perpendicular to the ab plane and the last along b, 90° apart.", "Up to 10 eV, the mean ε₂, smoothed, has peaks of 2.2 at 3.7 eV and 5.3 at 7.5 eV.", "The mean index rises by 0.1049 from 656 to 486 nm, for an Abbe number of 11.9, which doesn't count, since the crystal absorbs at or near those wavelengths.", "Sunlight (AM1.5G) offers 4.8 mA/cm² above the band gap of 2.62 eV, of which a film 500 nm thick on a mirror, with no reflection at its front, absorbs 3.7 by direct transitions. With only the radiative loss of a perfect absorber with that gap, a film's efficiency would be 7.9%. That is as uncertain as the absorption near the edge.", "The shift exceeds the gap that it corrects, so the strength of the absorption near the edge is uncertain. Where that absorption is strong, the index is uncertain too, even at long wavelengths. In a magnet one shift for all transitions is crude, and those within an ion's own shell, which colour many such crystals, are missing. Its magnetic order, with its orbitals, has less symmetry than the given structure, and so adds to any difference between polarisations. Domains, or warmth, would average that part out."]}, "run_times": {"this_property": ["HSE06 single point with band energies (14 atoms, 48 k-points, bands at 4 k-points, spin-polarised): 56 s on 16 vCPUs (AMD EPYC).", "r²SCAN+U single point with independent-particle optics, 2 runs (14 atoms, 252 k-points, spin-polarised): 97 s (1 k-point for the optics, 48 empty bands) and 23 min (67 empty bands) on 16 vCPUs (AMD EPYC).", "Together these used 6.8 vCPU-hours."]}}